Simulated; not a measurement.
{"formula": "AgZnInSe3", "space_group": "Cm", "property": "self-trapping of a carrier as a small polaron", "of": {"carrier": "electron"}, "method": {"name": "r²SCAN+rVV10 supercell at one k-point, searched from several distortions in PBEsol, with the carrier's self-interaction avoided by taking its energy from an orbital of the distorted, neutral cell and its forces from a run with a twentieth of it, and corrected for the cell's size", "program": "VASP 6.6.1, with our DFT code for the permittivities, and pydefect 0.10.1 for the correction", "known_error": "In 34 cases in oxides and halides, of which only three were free holes, it agreed with measurement on whether a carrier traps itself."}, "notes": ["A starting distortion around a single atom was calculated for In, and for no other element.", "Only a few of the crystal's bonds and sites were distorted, so a trap elsewhere isn't ruled out.", "The remaining notes are on the crystal's structure and ground state.", "r²SCAN+rVV10 puts Cu's and Ag's filled d levels too high, so such a compound's gap is typically 0.6 to 1.1 eV too narrow, and can close."], "structure": {"cell": {"a": 13.861, "b": 4.132, "c": 5.985, "beta": 115.6}, "sites": [["Ag", "2a", 0, 0, 0], ["Zn", "2a", 0.3405, 0, 0.3465], ["In", "2a", 0.6696, 0, 0.6629], ["Se", "2a", 0.1792, 0, 0.9424], ["Se", "2a", 0.496, 0, 0.2661], ["Se", "2a", 0.8344, 0, 0.5642]], "relaxed_in": "r²SCAN+rVV10", "starting_structure": "a calculated one, made by putting other elements into a structure from the Materials Project or the Crystallography Open Database and relaxing it with the learned potential PET-OMat"}, "values": {"trapping_energy_eV": 0.0}, "ground_state": {"method": "r²SCAN+rVV10", "program": "our DFT code", "energy_above_hull_meV_per_atom": 18, "magnetic_order": "none"}, "notes_on_the_results": {"notes": ["The supercell has 48 atoms, and its images lie 10.2 Å apart. In that cell, at one mean-value k-point, away from Γ, VASP relaxed two starting distortions with PBEsol, in which none bound the electron, and then the likeliest that hadn't stayed localised with r²SCAN+rVV10. In r²SCAN+rVV10, at that k-point, the undistorted cell's lowest empty orbital is 60% on Se, 24% on In, 9% on Ag and 7% on Zn, counting only what lies within spheres about the atoms, which would miss much of it if it is s-like.", "No self-trapped electron was found. Held on and around one In (one with 4 Se neighbours), it costs 1.23 eV more than a free electron at the conduction-band bottom, and is on the verge of spreading out. So the trapping energy is given as 0. A large polaron, wider than the cell, isn't ruled out."]}, "run_times": {"this_property": ["Our DFT code, r²SCAN single point, 2 runs (6 atoms): 14 s (64 k-points) and 22 s (243 k-points) on 4 vCPUs (AMD EPYC).", "Our DFT code, r²SCAN single point with band energies (6 atoms, 144 k-points, bands at 283 k-points): 15 s on 16 vCPUs (AMD EPYC).", "Our DFT code, r²SCAN single point with band energies (6 atoms, 144 k-points, bands at 10 k-points): 14 s on 4 vCPUs (AMD EPYC).", "Our DFT code, r²SCAN DFPT permittivity and Born charges with their ground state (6 atoms, 48 k-points): 2.8 min on 4 vCPUs (AMD EPYC).", "Our DFT code, r²SCAN DFPT Γ-point phonons with their ground state (6 atoms, 48 k-points): 4.2 min on 16 vCPUs (AMD EPYC).", "pydefect, finite-size charge corrections, 2 runs: 2 to 4 s each on 4 vCPUs (AMD EPYC)."]}}